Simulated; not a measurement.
{"fragment": "CH2NC", "formula": "C2H2N", "face": "Mo(111)", "about": "Part of a network of reactions for the thermal atomic layer deposition of Mo on itself. The slab was cut from the crystal at rev-vdW-DF2's lattice (a = 3.149 Å), and is 9.7 Å thick, with its lowest 50% of atoms held. In rev-vdW-DF2 its surface energy is 8% above that of the lowest face that was tried, (110). In rev-vdW-DF2's tests of this slab with Cl, CO and an adatom, a finer k-mesh than the energies' moved an energy of adsorption by up to 0.03 eV (1.5%), a wider cell (where the site was the same) by 0.010 eV (0.6%), and more held layers by 0.06 eV (3.7%), where the percentages are of those energies' mean size.", "method": "Plane-wave PAW DFT. rev-vdW-DF2 made the structures and vibrations, from starts that learned potentials proposed, and r²SCAN+rVV10, optB88-vdW and RPBE are single points on those structures. optB88-vdW is close kin to rev-vdW-DF2, so their agreement shows little, and RPBE has no dispersion, so it binds large fragments too weakly. A star marks what is adsorbed. Each fragment is alone in its cell on a clean face, where a film that grows is crowded and rough. Energies are electronic, with no zero-point energy unless they say so. The slab is Mo84, with its lowest 42 atoms held, in a cell of 1.20 nm² by 25 Å, with a dipole correction. Its k-mesh is 2×2 shifted for structures and 3×3 shifted for energies, which are extrapolated from a Gaussian smearing of 0.2 eV. Each energy had a search for lower electronic states. rev-vdW-DF2's also tested for a magnet, and the other methods have spin only where it found one. Free molecules and solids were relaxed in rev-vdW-DF2 too, in cells and meshes of their own, and each method has one cutoff for them and the slab. Atoms count as bonded within 1.22 times the sum of their covalent radii plus 0.1 Å, and hollows of different stacking aren't told apart. Wavenumbers are with the slab held still, so by the reduced mass the stretch of a bond to one of its atoms is too low, by up to about half where that atom is much the lighter.", "search": "The learned potential PET-MAD relaxed 112 starts, which were made by docking it at random sites. It then tried 64 changes to the lowest. Another learned potential relaxed 144 more starts. DFT relaxed 5 of the proposed structures.", "known_errors": ["Against 9 binding energies of H, O and small molecules on Ru, Rh and Ir, derived from measurements, the mean absolute error was 0.33 eV (29% of the mean size) in rev-vdW-DF2, 0.49 (43%) in r²SCAN+rVV10, 0.33 (29%) in optB88-vdW and 0.29 (25%) in RPBE. In rev-vdW-DF2, all of them were too strong. RPBE's error is mostly that of NH₃ and two alkanes, which it binds too weakly or not at all. In rev-vdW-DF2, 7 differences between them of over 0.2 eV (0.61 on average) were 25% off, and 100% had the right sign. So rev-vdW-DF2 missed our pass mark (0.2 eV and 25%, with differences under 50% off and 85% right in sign). Trends between faces are barely tested. No measured case had a halogen, a precursor or a large ligand, or was on Mo or a compound.", "A random 75 early fragments were searched again, about three times as hard and from another seed. In rev-vdW-DF2 that found a state over 0.1 eV lower (3% of a mean formation energy) in 6 of them, by at most 0.8 eV. The larger ones among them had had about 50 to 65 starts on PET-MAD, where later ones have 112."], "first_starts_that_became_something_else_on_PET-MAD": {"CCH2N*": 1}, "formation_energy_eV": {"reaction": "2 CH4(g) + NH3(g) → CH2NC* + 4.5 H2(g)", "rev-vdW-DF2": 1.9, "r²SCAN+rVV10": 2.19, "optB88-vdW": 1.96, "RPBE": 3.08, "range": "1.18 eV, 52% of their mean size (0.29 eV without RPBE)", "signs": "agree"}, "in_rev-vdW-DF2": {"bonded": "C to 4 Mo; N to 3 Mo; C to 1 Mo", "bonds_to_the_slab_Å": {"C1–Mo(s)": [2.15, 2.17, 2.23, 2.35], "N2–Mo(s)": [2.16, 2.59, 2.61], "C3–Mo(s)": [2.26]}, "own_bonds_Å": {"C1–N2": 1.37, "N2–C3": 1.42, "C3–H4": 1.1, "C3–H5": 1.1}, "bader_charge_e": -1.48, "bader_charges_e": {"C1": -0.41, "N2": -1.21, "C3": 0.08, "H4": 0.03, "H5": 0.03}, "work_function_eV": {"clean": 4.27, "with_it": 4.17}, "d_band_centre_of_the_bonded_atoms_when_clean_eV": -0.16, "largest_move_of_a_slab_atom_Å": 0.12, "wavenumbers_cm-1": "163 177 279 329 373 417 530 561 834 955 1137 1218 1379 2929 3015", "poses_and_their_eV_above_it_on_the_structures_mesh": [["C to 4 Mo; N to 3 Mo; C to 1 Mo", 0.0], ["C to 4 Mo; N to 1 Mo; C to 2 Mo; H to 1 Mo", 0.08], ["C to 3 Mo; N to 2 Mo; C to 2 Mo", 0.19], ["C to 3 Mo; N to 2 Mo; C to 2 Mo", 0.2]], "structure_Å": "C1 0.00 0.00 0.52; N2 0.01 -1.29 0.98; C3 -1.02 -1.85 1.79; H4 -0.65 -2.70 2.39; H5 -1.57 -1.09 2.37; Mo(s) -0.55 -0.74 -1.51; Mo(s) 1.27 1.28 -0.69; Mo(s) -1.33 1.61 0.04; Mo(s) 1.95 -1.22 0.05; Mo(s) 0.34 -3.23 -0.71; Mo(s) -2.21 -2.65 0.05"}, "run_times": ["a search for a fragment's poses with the learned potential PET-MAD (89 atoms): 515 s on 16 vCPUs (Intel Xeon).", "relaxations with a learned potential, and not DFT (89 atoms): 20 s on one shared H100.", "rev-vdW-DF2 relaxation of a slab, 6 runs (84 to 89 atoms): 71 to 581 s each on 16 vCPUs (AMD EPYC, Intel Xeon).", "rev-vdW-DF2 single point on a slab, with a search for lower electronic states, 4 runs (84 to 89 atoms): 55 to 929 s each on 16 vCPUs (AMD EPYC, Intel Xeon).", "r²SCAN+rVV10 single point on a slab, with a search for lower electronic states, 2 runs (84 to 89 atoms): 183 to 203 s each on 16 vCPUs (AMD EPYC).", "optB88-vdW single point on a slab, with a search for lower electronic states, 2 runs (84 to 89 atoms): 81 to 155 s each on 16 vCPUs (Intel Xeon).", "RPBE single point on a slab, with a search for lower electronic states, 2 runs (84 to 89 atoms): 74 to 168 s each on 16 vCPUs (AMD EPYC, Intel Xeon).", "rev-vdW-DF2 force constants of an adsorbate by finite differences in the DFT code (89 atoms): 2,286 s on 16 vCPUs (Intel Xeon)."]}